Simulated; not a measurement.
{"formula": "ZrGeO4", "space_group": "I4_1/amd", "property": "Raman spectrum", "method": {"name": "harmonic modes at Γ, from force constants, Born charges and Raman tensors by perturbation theory in r²SCAN, with Placzek's formula for a powder's areas at 532 nm and 300 K, off resonance", "program": "The DFT code, with our own scripts for the modes, their symmetries and their areas", "known_error": "In our tests on 40 insulators, half of 110 measured Raman lines were met within 1.4%, and nine in ten within 7%; the line of largest area was the one that is measured strongest in 8 of 10 crystals (whose spectra we took from memory), and no efficiency was set against a measured one."}, "notes": ["Strongest means of largest area. Widths aren't calculated, and a narrow line may stand taller.", "Only a few kinds of bond are examined in naming a mode's motion, so it may also stretch others.", "The remaining notes are on the crystal's structure and ground state.", "The gap in r²SCAN is typically 20 to 30% too narrow, by our tests."], "caution": "Some of these results are doubtful; see the notes after them.", "values": {"lines_allowed_by_symmetry": 12, "strongest_line_cm-1": 379, "strongest_line_percent_of_area": 26, "strongest_line_efficiency_1e-9_per_cm_per_sr": 160, "total_efficiency_1e-9_per_cm_per_sr": 610, "lines": [{"frequency_cm-1": 151, "symmetry": "Eg", "area_percent_of_strongest": 3, "kinetic_energy_and_motion": "Ge 59%, O 22%, Zr 19%; shifts GeO₄ groups"}, {"frequency_cm-1": 188, "symmetry": "B1g", "area_percent_of_strongest": 7, "kinetic_energy_and_motion": "Zr 92%"}, {"frequency_cm-1": 191, "symmetry": "Eg", "area_percent_of_strongest": 81, "kinetic_energy_and_motion": "O 80%, Zr 19%; turns GeO₄ groups"}, {"frequency_cm-1": 204, "symmetry": "B2g", "area_percent_of_strongest": "<1", "kinetic_energy_and_motion": "O 100%; bends GeO₄ groups"}, {"frequency_cm-1": 296, "symmetry": "B1g", "area_percent_of_strongest": 9, "kinetic_energy_and_motion": "Ge 64%, O 28%; shifts GeO₄ groups"}, {"frequency_cm-1": 307, "symmetry": "Eg", "area_percent_of_strongest": 47, "kinetic_energy_and_motion": "Zr 59%, O 23%, Ge 18%; stretches Zr–O"}, {"frequency_cm-1": 379, "symmetry": "A1g", "area_percent_of_strongest": 100, "kinetic_energy_and_motion": "O 100%; bends GeO₄ groups"}, {"frequency_cm-1": 426, "symmetry": "Eg", "area_percent_of_strongest": "<1", "kinetic_energy_and_motion": "O 85%; bends GeO₄ groups"}, {"frequency_cm-1": 517, "symmetry": "B1g", "area_percent_of_strongest": "<1", "kinetic_energy_and_motion": "O 83%, Ge 16%; bends GeO₄ groups"}, {"frequency_cm-1": 781, "symmetry": "Eg", "area_percent_of_strongest": 15, "kinetic_energy_and_motion": "O 90%; stretches Ge–O antisymmetrically"}, {"frequency_cm-1": 875, "symmetry": "B1g", "area_percent_of_strongest": 71, "kinetic_energy_and_motion": "O 89%; stretches Ge–O antisymmetrically"}, {"frequency_cm-1": 908, "symmetry": "A1g", "area_percent_of_strongest": 56, "kinetic_energy_and_motion": "O 100%; stretches Ge–O symmetrically"}], "optical_modes_by_where_symmetry_allows_them": {"Raman": "2A1g + 4B1g + B2g + 5Eg", "infrared": "3A2u + 4Eu", "neither Raman nor infrared": "A1u + A2g + B1u + 2B2u"}, "mean_electronic_permittivity": 4.16}, "structure": {"origin_choice": 2, "cell": {"a": 6.712, "c": 6.276}, "sites": [["Zr", "4a", 0, 0.75, 0.125], ["Ge", "4b", 0, 0.25, 0.375], ["O", "16h", 0, 0.0626, 0.1828]], "relaxed_in": "r²SCAN", "starting_structure": "a calculated one from the Open Quantum Materials Database"}, "ground_state": {"method": "r²SCAN", "program": "dft", "energy_above_hull_meV_per_atom": 20, "magnetic_order": "none"}, "notes_on_the_results": {"notes": ["The line at 191 cm⁻¹ is 81% as strong as the strongest, so a small error could make them change places.", "In the vibration at 379 cm⁻¹, with the largest move of an atom taken as 0.1 Å, the first-order changes of length include −0.05 to +0.10 Å for Zr–O (2.13 to 2.31 Å long, and changing most at 2.31).", "A separate calculation of its harmonic spectrum, by frozen waves, found no imaginary mode at its own wavevectors.", "The remaining notes are on the crystal's structure and ground state.", "The crystal lies 20 meV per atom above another structure of this formula, a measured one (COD 1542115) in space group I4_1/a."]}, "run_times": {"this_property": ["r²SCAN DFPT Γ-point phonons, permittivity and Born charges with their ground state (12 atoms, 4×4×4 k-mesh, further k-points of its own for the field's response): 14 s on 16 vCPUs (AMD EPYC).", "r²SCAN DFPT Raman tensors and χ⁽²⁾ with their ground state (12 atoms, 3×3×3 k-mesh, 4×4×4 k-mesh for the density and further k-points of its own for the field's response): 36 s on 16 vCPUs (Intel Xeon).", "Together these used 13 vCPU-minutes."]}}